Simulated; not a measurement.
{"formula": "Sr2Pb2ErCu3O8", "space_group": "P4/mmm", "property": "band gap and magnetic moments under pressure", "method": {"name": "r²SCAN, from cells of slightly less and more volume with the shape and atoms relaxed, at 0 K", "program": "our DFT code", "known_error": "In our tests of r²SCAN on nine mostly stiff crystals without moments, the gap's dE/d ln V was on average 1.0 eV from the measured one and its dE/dP 7 meV per GPa, though a soft crystal's error per GPa can be many times that, and those tests say nothing of a magnet's slopes; none of those tests used our PAW files with 4f in the core."}, "notes": ["With 4f held in the core, the band edges are those of the other electrons, and the real crystal may have a 4f level between them.", "The slopes leave out spin–orbit coupling, which can change them.", "The remaining notes are on the crystal's structure and ground state.", "Er is calculated as trivalent, with its 4f electrons held in the core, so their moment and levels are left out. Its PAW file is pslibrary's, regenerated with an added f projector that was set by agreement with VASP.", "r²SCAN binds monovalent Cu in oxides too weakly against divalent Cu and the metal, by about 0.1 eV for each Cu atom in our test against measurement. So it makes Cu₂O unstable against CuO and Cu, though the real one is stable.", "The ground state's values with spin–orbit coupling are our DFT code's without it, plus the changes that VASP finds in r²SCAN, since our DFT code can't add it with our PAW files that hold 4f electrons in the core.", "r²SCAN can choose the wrong magnetic order, or give one to a crystal that really has none."], "caution": "Some of these results are doubtful; see the notes after them.", "structure": {"cell": {"a": 3.793, "c": 15.751}, "sites": [["Sr", "2g", 0, 0, 0.2193], ["Pb", "2h", 0.5, 0.5, 0.3866], ["Er", "1a", 0, 0, 0], ["Cu", "1b", 0, 0, 0.5], ["Cu", "2h", 0.5, 0.5, 0.1013], ["O", "2g", 0, 0, 0.3829], ["O", "2h", 0.5, 0.5, 0.2497], ["O", "4i", 0, 0.5, 0.0902]], "relaxed_in": "r²SCAN", "starting_structure": "a calculated one from the Materials Project"}, "values": {"gap_slope_with_pressure_meV_per_GPa": -1.5, "gap_slope_with_log_volume_eV": 0.17, "least_direct_gap_slope_with_log_volume_eV": -3.3, "log_moment_slope_with_log_volume": 0.28, "hydrostatic_bulk_modulus_GPa": 114}, "ground_state": {"method": "r²SCAN", "program": "our DFT code", "energy_above_hull_meV_per_atom": 17, "band_gap_eV": 0.5, "band_gap_with_spin_orbit_eV": 0.46, "magnetic_order_without_4f_moments": "antiferromagnetic"}, "notes_on_the_results": {"notes": ["With 2% less and more volume (steps of 0.02 in ln V), and the shape and atoms relaxed, in the same magnetic order, the pressure changes by +2.39 and −2.17 GPa, which is a bulk modulus of 114 GPa. Each 1% of volume changes a by 0.29% and c by 0.43%.", "The r²SCAN gap changes by −4 meV when squeezed and by +3 meV when stretched, so dE/d ln V is 0.17 eV and dE/dP is −1.5 meV per GPa.", "The least direct gap changes by +62 meV when squeezed and by −70 meV when stretched, so its dE/d ln V is −3.30 eV and its dE/dP is 28.9 meV per GPa.", "The integral of the spin density's size, which is 0.09 μB per atom, changes by −0.59% when squeezed and by +0.54% when stretched, so d ln m/d ln V is 0.28.", "Its elastic constants didn't settle whether the structure is mechanically stable, and these results are for it with its symmetry kept.", "A slope of under 1 eV in the volume is within the method's error, so even its sign is unsure.", "The remaining notes are on the crystal's structure and ground state.", "The ground state's band edges weren't searched for again with spin–orbit coupling, so its gap with that may be too wide.", "Without a U, the gap in r²SCAN of a compound with moments on an open d shell can be several times too narrow."]}, "run_times": {"this_property": ["Our DFT code, r²SCAN relaxation in a fixed cell, 5 runs (32 atoms, 100 k-points, spin-polarised): from 45 s (3 steps) to 84 s (5 steps) on 16 vCPUs (AMD EPYC), summing to 5.0 min.", "Our DFT code, r²SCAN single point with band energies, 3 runs (32 atoms, 100 k-points, bands at 33 k-points, spin-polarised): 41 to 49 s each on 16 vCPUs (AMD EPYC), summing to 2.2 min.", "Together these used 1.9 vCPU-hours."]}}